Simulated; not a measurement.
{"formula": "Mg2Sn", "space_group": "Fm-3m", "property": "relaxed structure and ground state", "method": {"name": "vdW-DF3-opt2", "program": "VASP 6.6.1", "in_general": "The crystal is relaxed with density functional theory in VASP, a plane-wave PAW code, using vdW-DF3-opt2, a nonlocal van der Waals functional, with spin. DFT starts from a learned potential's guess (PET-MAD or PET-OMat) where that lies near the starting structure, and from the starting structure too where the guess goes far. A few collinear magnetic orders are tried wherever a moment survives, and the relaxation keeps the starting symmetry unless such an order lowers it. All this is at 0 K, for perfectly ordered crystals, without zero-point energy, spin–orbit coupling or a Hubbard U. VASP gives the energies, forces and stresses, and our own optimiser moves the atoms and the cell, with the stress corrected for the finite cutoff."}, "structure": {"cell": {"a": 6.767}, "sites": [["Mg", "8c", 0.25, 0.25, 0.25], ["Sn", "4a", 0, 0, 0]], "relaxed_in": "vdW-DF3-opt2", "starting_structure": "a measured one from the Crystallography Open Database", "before_relaxation": {"space_group": "Fm-3m", "cell": {"a": 6.759}, "sites": [["Mg", "8c", 0.25, 0.25, 0.25], ["Sn", "4a", 0, 0, 0]]}}, "values": {"volume_Å3_per_atom": 25.83, "density_g_per_cm3": 3.59, "formation_energy_eV_per_atom": -0.224, "band_gap_eV": 0.0, "magnetic_order": "none"}, "measured": ["Measured at an unlisted temperature: a = 6.759 Å (Brauer and Tiesler, Zeitschrift für anorganische und allgemeine Chemie 262, 319, 1950; COD 1537878). The relaxed volume is 0.4% larger."], "notes_on_the_results": {"notes": ["Relaxed Mg₂Sn: space group Fm-3m, 3 atoms in the primitive cell, 25.83 Å³ per atom, 3.59 g/cm³", "Neighbours: Mg has 4 Sn at 2.93 Å and 6 Mg at 3.38 Å. Sn has 8 Mg at 2.93 Å [cube].", "Formation energy: −0.224 eV per atom, from hcp Mg (space group P6_3/mmc) and white Sn (space group I4_1/amd; vdW-DF3-opt2 puts this form 13 meV per atom lower than grey Sn).", "Magnetism: no moments survive from a start with parallel spins.", "Band gap (vdW-DF3-opt2): none, as the valence and conduction bands overlap, by at least 0.16 eV. The density of states at the Fermi level, averaged over about 0.1 eV, is 0.07 per eV per atom."]}, "run_times": {"this_calculation": ["VASP, vdW-DF3-opt2 single point (3 atoms, 4×4×4 k-mesh, spin-polarised, light settings): 23 s on 16 vCPUs (AMD EPYC).", "The learned potential PET-OMat, finite-difference Hessian to precondition DFT's relaxation, 2 runs (3 atoms): 8 s each on 4 vCPUs (AMD EPYC).", "VASP, vdW-DF3-opt2 relaxation, 2 runs (3 atoms, 3 steps): 41 s (7×7×7 k-mesh) and 74 s (11×11×11 k-mesh) on 16 vCPUs (AMD EPYC).", "VASP, vdW-DF3-opt2 single point with band energies (3 atoms, 8×8×8 k-mesh, bands at 259 k-points): 60 s on 16 vCPUs (Intel Xeon).", "Together these used 54 vCPU-minutes."]}}